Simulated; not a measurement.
{"series": "Hf(N(CH3)2)3(Cp)* (Cp is cyclopentadienyl, C5H5), on the clean faces of conductors", "what_changes": "the face", "about": "These values are gathered from the members' own records, and the series may have further members that aren't given here. A pair of members is compared in the methods that have both. The methods disagree on it if two put it in opposite orders, each by more than any stated margin, and it's otherwise too close to tell if one is within that margin. Signs are counted likewise. A percentage is null where the mean size is within the margin. Agreement between methods doesn't show that they're right.", "quantities": [{"quantity": "the energy of Hf(N(CH3)2)3Cp(g) → Hf(N(CH3)2)3(Cp)*, in eV", "methods_and_checks": ["Plane-wave PAW DFT. rev-vdW-DF2 made the structures and vibrations, from starts that learned potentials proposed, and r²SCAN+rVV10, optB88-vdW and RPBE are single points on those structures. optB88-vdW is close kin to rev-vdW-DF2, so their agreement shows little, and RPBE has no dispersion, so it binds large fragments too weakly. A star marks what is adsorbed. Each fragment is alone in its cell on a clean face, where a film that grows is crowded and rough. Energies are electronic, with no zero-point energy unless they say so. Against 9 binding energies of H, O and small molecules on Ru, Rh and Ir, derived from measurements, the mean absolute error was 0.33 eV (29% of the mean size) in rev-vdW-DF2, 0.49 (43%) in r²SCAN+rVV10, 0.33 (29%) in optB88-vdW and 0.29 (25%) in RPBE. In rev-vdW-DF2, all of them were too strong. RPBE's error is mostly that of NH₃ and two alkanes, which it binds too weakly or not at all. In rev-vdW-DF2, 7 differences between them of over 0.2 eV (0.61 on average) were 25% off, and 100% had the right sign. So rev-vdW-DF2 missed our pass mark (0.2 eV and 25%, with differences under 50% off and 85% right in sign). Trends between faces are barely tested. No measured case had a halogen, a precursor or a large ligand, or was on Mo or a compound. In all 26 whole reactions that were checked against tabulated enthalpies (of metal halides, carbonyls and RuO₄), all four methods put the way from the gaseous precursor to the film too far uphill, by a mean 1.6 to 1.9 eV a molecule (47% to 57% of the mean size). Their spread doesn't show this error, and how it's shared among the steps is unknown."], "members": [{"member": "HfN(100)", "note": "In DFT 1 of its 4 starts didn't stay whole, and the lowest of those became Hf(N(CH3)2)2(Cp)* + N(CH3)2*, so this minimum may be a high and short-lived one, whose energy is no guide to how strongly the face binds it.", "rev-vdW-DF2": -2.34, "r²SCAN+rVV10": -2.99, "optB88-vdW": -2.65, "RPBE": 0.85}, {"member": "HfSi(210)", "rev-vdW-DF2": -1.62, "r²SCAN+rVV10": -1.8, "optB88-vdW": -1.76, "RPBE": 0.55}], "agreement": {"margin": 0.05, "all methods but RPBE": {"on_each_member's_sign": {"agree": 2, "disagree": 0}, "on_each_pair's_order": {"agree": 1, "disagree": 0}}, "all methods": {"on_each_member's_sign": {"agree": 0, "disagree": 2}, "on_each_pair's_order": {"agree": 0, "disagree": 1}}, "r²SCAN+rVV10 against rev-vdW-DF2": {"on_each_member's_sign": {"agree": 2, "disagree": 0}, "on_each_pair's_order": {"agree": 1, "disagree": 0}, "mean_difference": -0.415, "mean_absolute_difference_as_percent_of_the_mean_size": 21.0, "mean_absolute_difference_in_changes_between_members_as_percent_of_their_mean_size": 65.3}, "optB88-vdW against rev-vdW-DF2": {"on_each_member's_sign": {"agree": 2, "disagree": 0}, "on_each_pair's_order": {"agree": 1, "disagree": 0}, "mean_difference": -0.225, "mean_absolute_difference_as_percent_of_the_mean_size": 11.4, "mean_absolute_difference_in_changes_between_members_as_percent_of_their_mean_size": 23.6}, "RPBE against rev-vdW-DF2": {"on_each_member's_sign": {"agree": 0, "disagree": 2}, "on_each_pair's_order": {"agree": 0, "disagree": 1}, "mean_difference": 2.68, "mean_absolute_difference_as_percent_of_the_mean_size": 135.4, "mean_absolute_difference_in_changes_between_members_as_percent_of_their_mean_size": 141.7}}}]}